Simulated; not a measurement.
{"material": "amorphous SiO₂/largely crystalline HfO₂ with an oxide layer of 75% Sn and 25% Sc", "family": "dipole layers between amorphous silica and largely crystalline hafnia", "design": {"dopant": "Sc", "codopant": "Sn", "share": 75}, "added_cations_1e14_per_cm2": {"Sc": 1.81, "Sn": 5.44}, "method": "Learned potentials made this structure. NEP89 quenched the two films, and PET-MAD relaxed them, and then, with every mass set to 25 u, melted the middle of the stack at 5000 K, held it at 3200 K for 4.5 ps, cooled it to 1400 K in 9 ps and then to 100 K, and relaxed it. r²SCAN at 500 eV (PAW, Γ point, dipole correction) then relaxed it for up to 12 steps, towards 0.12 eV/Å. Atoms tagged 0 stayed where the potentials put them, and those tagged 2 moved as one body. The undoped stacks' and crystalline oxides' values were calculated beforehand in the DFT code, with the same PAW files. A threshold shift is the vacuum step of a blank, which is the same stack with a layer of HfO₂, less this stack's.", "check_against_measurements": "This method missed its check: for six elements, differences between mean shifts were 0.32 V off, where 0.25 was allowed and predicting no change gives 0.44. That supports a large change's direction, and not its size. The other quantities are unchecked. Measured with Sc alone, in other stacks: −0.05 V for a whole film of its oxide, with fixed charge taken out (Adachi et al., ECS Transactions 11(4), 157, 2007). No measured shift was compared for Sn.", "limits": "There is no silicon channel, gate metal or fixed charge, and the layer was put at the interface by hand. The potentials have no explicit long-range electrostatics. PET-MAD's energies favour large dipoles more than r²SCAN's do, so it probably exaggerates differences between layers. The slab's free faces can set its gap. The melt's height is fixed by an assumed volume for each oxide, which the added thickness mostly repeats.", "note": "This is one small glass. Its step scatters from glass to glass by 0.6 to 1.2 V, depending on the layer, so only the mean of many is a prediction. A state's shares are as the DFT code divides it among the atoms, and another division would give other shares.", "zero_of_the_shifts": "The blank only adds HfO₂ to HfO₂, which should shift nothing, yet its vacuum step lies 0.26 ± 0.05 V from that of the stack with no layer, for an unknown cause. So the zero of these shifts is unsure by about that much, and those from the blank were mostly more negative than the measured ones. This layer's mean shift is negative from the blank and positive from the stack with no layer, so the calculation doesn't show which way it moves a threshold.", "threshold_shift_of_all_cells_V": {"mean": -0.063, "standard_error": 0.071, "cells": 120, "mean_from_the_stack_with_no_layer": 0.221}, "r2SCAN": {"vacuum_step_hafnia_less_silica_eV": -2.569, "slab_gap_eV": 2.419, "highest_filled_state_shares": {"O": 0.96, "Si": 0.02, "Hf": 0.0, "Sn": 0.02, "Sc": 0.0}, "lowest_empty_state_shares": {"O": 0.52, "Si": 0.02, "Hf": 0.05, "Sn": 0.4, "Sc": 0.01}, "threshold_shift_V": 0.645, "largest_force_left_eV_per_angstrom": 0.121, "dopants": {"Sc": {"effective_coordination_number": 4.59, "oxygen_bond_angstrom": 2.061, "share_of_its_oxygens_on_Si": 0.22, "share_of_its_oxygens_on_Hf": 0.56}, "Sn": {"effective_coordination_number": 5.42, "oxygen_bond_angstrom": 2.066, "share_of_its_oxygens_on_Si": 0.31, "share_of_its_oxygens_on_Hf": 0.62}}, "Si_O_Si_bridges": 43, "oxygens_on_one_Si": 10, "O_O_bonds": 0}, "structure_from_the_learned_potentials": {"cell_angstrom": [10.5, 10.5, 29.0], "elements": "O O O O O Si O Si O O O O Si O Si O Si O Si O O O O Si O Si Si Si O Si O O O Si O Si Si O Si Si O O Si O O Si O Si O O O O O O O Si Si O O O O Si O O O O O O Si O O Si O O O O Hf O Hf Hf Hf Hf O O O O O O O Hf O O O O O O Hf O Hf Hf O O O O O O Hf O O O O Hf O Hf O O O Hf O Hf O O O O Hf O O O O O Hf Hf Hf O O Hf Hf O O Hf O Hf Hf Hf Sn O Sn O Sc O O O Sc Sn O Sn Sn O O O O O Sn O O O O", "tags": "11101000101010011001111111101001000111111101001000110011101000000100001011211122222121222121112122121111212211212121222222112212221211111211211211111111111111111111111", "positions_angstrom": [[3.723, 2.175, 9.959], [8.824, 6.183, 12.639], [2.893, 7.731, 9.949], [7.817, 4.798, 8.003], [8.168, 0.384, 14.534], [1.522, 1.25, 6.252], [5.402, 3.393, 7.746], [4.64, 0.647, 6.384], [7.119, 8.014, 11.834], [2.52, 8.545, 5.432], [3.892, 4.618, 9.771], [1.077, 5.396, 6.733], [4.237, 0.724, 9.426], [9.558, 6.74, 7.964], [8.636, 4.002, 6.847], [0.498, 2.686, 10.016], [4.188, 3.632, 16.015], [3.071, 0.876, 6.138], [10.462, 2.067, 8.606], [5.718, 0.02, 13.236], [2.72, 4.401, 15.881], [7.584, 6.896, 9.533], [3.264, 0.669, 12.631], [8.826, 4.921, 11.625], [7.3, 3.105, 14.482], [7.495, 7.039, 13.063], [4.303, 7.701, 10.81], [1.106, 8.886, 6.15], [4.384, 2.353, 14.981], [4.436, 5.568, 5.751], [0.708, 10.421, 5.69], [9.447, 5.191, 10.143], [4.964, 9.688, 5.75], [10.241, 6.297, 6.545], [1.336, 2.779, 5.647], [7.029, 8.228, 10.233], [3.624, 3.485, 10.915], [7.794, 9.579, 9.825], [4.523, 10.301, 12.161], [8.869, 0.138, 10.445], [0.599, 2.61, 18.302], [7.224, 4.572, 11.369], [2.011, 4.146, 6.279], [9.396, 0.935, 9.117], [1.316, 8.785, 7.776], [4.153, 4.334, 8.231], [2.195, 3.605, 11.681], [5.995, 3.208, 6.222], [0.04, 7.7, 5.767], [4.352, 5.691, 7.372], [9.943, 3.883, 12.182], [7.711, 7.94, 14.32], [7.597, 3.036, 6.116], [9.241, 5.176, 5.878], [2.937, 10.262, 9.267], [0.677, 2.975, 11.607], [5.792, 5.111, 12.007], [9.753, 3.099, 7.588], [5.466, 8.278, 9.834], [5.626, 4.54, 5.357], [3.855, 8.33, 7.671], [4.02, 8.399, 6.042], [4.667, 7.1, 5.306], [5.421, 1.825, 5.618], [1.115, 1.322, 7.798], [5.115, 0.251, 10.698], [2.792, 3.655, 7.632], [5.012, 0.698, 7.968], [2.661, 8.774, 8.694], [3.067, 4.83, 5.237], [4.81, 3.791, 12.025], [8.626, 5.834, 8.933], [10.17, 0.104, 17.702], [2.497, 3.135, 19.608], [2.253, 2.111, 23.761], [0.624, 5.267, 17.869], [2.179, 7.018, 18.378], [0.151, 7.868, 18.815], [7.502, 8.509, 23.334], [2.251, 5.922, 22.239], [0.502, 8.51, 23.337], [0.502, 3.258, 23.336], [7.502, 7.036, 21.946], [9.266, 0.106, 20.112], [0.501, 9.76, 21.752], [0.403, 10.318, 14.465], [0.503, 1.787, 21.947], [5.753, 7.364, 23.76], [0.503, 4.51, 21.754], [5.758, 7.072, 18.345], [9.25, 9.803, 23.708], [5.833, 5.723, 20.102], [2.124, 5.606, 20.076], [2.301, 8.356, 19.956], [9.251, 2.111, 23.76], [9.293, 5.558, 19.978], [4.003, 8.508, 23.338], [7.501, 1.786, 21.946], [7.554, 4.305, 16.046], [5.751, 5.922, 22.238], [9.486, 3.074, 16.355], [9.089, 3.038, 19.634], [5.749, 3.204, 19.746], [7.454, 0.485, 18.164], [2.252, 7.362, 23.763], [6.081, 8.208, 16.631], [5.751, 0.673, 22.236], [9.252, 7.362, 23.762], [5.741, 0.459, 20.11], [6.014, 0.215, 15.966], [4.0, 4.508, 21.755], [0.586, 9.678, 19.541], [7.501, 9.759, 21.751], [9.15, 1.796, 18.004], [4.0, 9.758, 21.753], [0.662, 1.776, 12.743], [2.249, 9.804, 23.711], [2.251, 0.673, 22.237], [0.502, 7.036, 21.948], [9.252, 0.674, 22.235], [5.752, 2.113, 23.761], [5.751, 4.554, 23.713], [3.986, 5.832, 18.248], [3.918, 8.245, 17.966], [7.502, 3.258, 23.337], [4.002, 1.786, 21.948], [2.768, 9.91, 15.381], [4.002, 7.035, 21.95], [7.5, 4.509, 21.753], [2.249, 4.553, 23.714], [7.511, 4.4, 19.606], [9.252, 5.923, 22.238], [7.415, 9.639, 19.692], [7.832, 7.964, 18.703], [7.306, 2.973, 17.664], [3.878, 9.554, 19.642], [4.041, 4.402, 19.628], [9.251, 4.552, 23.71], [4.248, 0.452, 18.032], [0.493, 4.217, 19.687], [5.752, 9.804, 23.71], [9.229, 6.843, 17.663], [0.791, 9.444, 16.277], [4.002, 3.258, 23.338], [9.601, 0.428, 13.046], [4.144, 8.709, 12.082], [0.891, 3.731, 16.466], [1.799, 1.903, 16.176], [4.365, 9.515, 16.414], [4.857, 6.27, 11.332], [2.266, 0.511, 20.107], [9.284, 8.526, 16.432], [2.21, 0.963, 14.219], [5.812, 1.713, 18.382], [7.343, 5.605, 17.953], [2.421, 1.584, 18.188], [7.556, 9.282, 15.693], [9.967, 9.832, 11.387], [4.172, 2.969, 17.61], [1.472, 7.617, 16.592], [1.955, 10.052, 17.932], [6.325, 5.894, 13.349], [6.242, 1.491, 14.392], [5.631, 8.468, 19.801], [8.335, 1.177, 11.624], [5.497, 4.574, 16.028], [8.968, 5.697, 16.028]]}, "structure_after_r2SCAN": {"cell_angstrom": [10.5, 10.5, 29.0], "elements": "O O O O O Si O Si O O O O Si O Si O Si O Si O O O O Si O Si Si Si O Si O O O Si O Si Si O Si Si O O Si O O Si O Si O O O O O O O Si Si O O O O Si O O O O O O Si O O Si O O O O Hf O Hf Hf Hf Hf O O O O O O O Hf O O O O O O Hf O Hf Hf O O O O O O Hf O O O O Hf O Hf O O O Hf O Hf O O O O Hf O O O O O Hf Hf Hf O O Hf Hf O O Hf O Hf Hf Hf Sn O Sn O Sc O O O Sc Sn O Sn Sn O O O O O Sn O O O O", "tags": "11101000101010011001111111101001000111111101001000110011101000000100001011211122222121222121112122121111212211212121222222112212221211111211211211111111111111111111111", "positions_angstrom": [[3.789, 2.152, 9.992], [8.899, 6.227, 12.54], [2.888, 7.699, 9.928], [7.817, 4.798, 8.003], [8.338, 0.382, 14.51], [1.522, 1.25, 6.252], [5.402, 3.393, 7.746], [4.64, 0.647, 6.384], [7.132, 8.063, 11.773], [2.52, 8.545, 5.432], [3.896, 4.605, 9.776], [1.077, 5.396, 6.733], [4.274, 0.708, 9.423], [9.558, 6.74, 7.964], [8.636, 4.002, 6.847], [0.534, 2.687, 9.999], [4.435, 3.554, 15.732], [3.071, 0.876, 6.138], [10.462, 2.067, 8.606], [5.797, -0.117, 13.2], [2.968, 4.33, 15.614], [7.578, 6.862, 9.547], [3.41, 0.693, 12.445], [8.889, 4.919, 11.588], [7.522, 3.035, 14.129], [7.588, 7.104, 12.988], [4.314, 7.66, 10.749], [1.106, 8.886, 6.15], [4.614, 2.356, 14.639], [4.436, 5.568, 5.751], [0.708, 10.421, 5.69], [9.484, 5.163, 10.101], [4.964, 9.688, 5.75], [10.241, 6.297, 6.545], [1.336, 2.779, 5.647], [7.022, 8.222, 10.168], [3.684, 3.47, 10.926], [7.793, 9.554, 9.714], [4.639, 10.246, 12.065], [8.848, 0.098, 10.373], [0.868, 2.438, 17.961], [7.286, 4.562, 11.362], [2.011, 4.146, 6.279], [9.364, 0.973, 9.108], [1.316, 8.785, 7.776], [4.153, 4.334, 8.231], [2.249, 3.574, 11.7], [5.995, 3.208, 6.222], [0.04, 7.7, 5.767], [4.352, 5.691, 7.372], [10.004, 3.881, 12.165], [7.903, 8.057, 14.189], [7.597, 3.036, 6.116], [9.241, 5.176, 5.878], [2.967, 10.245, 9.306], [0.729, 2.967, 11.577], [5.862, 5.127, 11.991], [9.753, 3.099, 7.588], [5.463, 8.235, 9.76], [5.626, 4.54, 5.357], [3.855, 8.33, 7.671], [4.02, 8.399, 6.042], [4.667, 7.1, 5.306], [5.421, 1.825, 5.618], [1.115, 1.322, 7.798], [5.248, 0.209, 10.624], [2.792, 3.655, 7.632], [5.012, 0.698, 7.968], [2.661, 8.774, 8.694], [3.067, 4.83, 5.237], [4.879, 3.805, 12.018], [8.626, 5.834, 8.933], [10.498, -0.056, 17.378], [2.762, 2.928, 19.287], [2.534, 1.897, 23.412], [0.872, 5.09, 17.562], [2.46, 6.81, 18.068], [0.429, 7.678, 18.52], [7.784, 8.294, 22.985], [2.532, 5.708, 21.89], [0.783, 8.295, 22.988], [0.784, 3.044, 22.987], [7.784, 6.821, 21.597], [9.525, -0.1, 19.768], [0.783, 9.546, 21.403], [0.544, 10.131, 14.234], [0.784, 1.573, 21.597], [6.034, 7.149, 23.411], [0.784, 4.296, 21.404], [6.018, 6.883, 18.018], [9.531, 9.588, 23.358], [6.111, 5.496, 19.763], [2.386, 5.399, 19.737], [2.58, 8.152, 19.641], [9.532, 1.897, 23.411], [9.568, 5.351, 19.649], [4.284, 8.294, 22.988], [7.782, 1.572, 21.597], [7.823, 4.173, 15.714], [6.033, 5.708, 21.889], [9.792, 2.917, 15.985], [9.342, 2.828, 19.253], [6.054, 2.956, 19.275], [7.832, 0.119, 17.671], [2.533, 7.148, 23.413], [6.326, 8.222, 16.433], [6.032, 0.459, 21.886], [9.533, 7.147, 23.412], [6.103, 0.269, 19.693], [6.097, 0.371, 15.877], [4.281, 4.294, 21.406], [0.859, 9.484, 19.214], [7.783, 9.545, 21.401], [9.453, 1.617, 17.604], [4.281, 9.544, 21.404], [0.697, 1.723, 12.667], [2.531, 9.589, 23.361], [2.532, 0.459, 21.888], [0.784, 6.822, 21.598], [9.533, 0.459, 21.886], [6.033, 1.898, 23.412], [6.032, 4.34, 23.363], [4.268, 5.628, 17.945], [4.171, 8.041, 17.627], [7.783, 3.044, 22.988], [4.283, 1.572, 21.598], [2.954, 9.753, 15.06], [4.283, 6.821, 21.601], [7.781, 4.295, 21.404], [2.53, 4.339, 23.364], [7.779, 4.179, 19.274], [9.533, 5.708, 21.888], [7.698, 9.417, 19.35], [8.086, 7.714, 18.411], [7.609, 2.689, 17.218], [4.139, 9.34, 19.306], [4.35, 4.148, 19.264], [9.533, 4.337, 23.36], [4.439, 0.278, 17.777], [0.771, 4.017, 19.353], [6.034, 9.59, 23.36], [9.523, 6.628, 17.376], [1.045, 9.192, 15.979], [4.283, 3.044, 22.988], [9.684, 0.321, 12.935], [4.183, 8.685, 12.008], [1.161, 3.618, 16.119], [2.072, 1.786, 15.871], [4.543, 9.396, 16.108], [4.904, 6.261, 11.315], [2.512, 0.306, 19.775], [9.558, 8.341, 16.218], [2.291, 0.835, 13.979], [6.101, 1.442, 17.837], [7.628, 5.378, 17.625], [2.663, 1.396, 17.86], [7.847, 9.301, 15.691], [9.996, 9.787, 11.247], [4.406, 2.793, 17.272], [1.729, 7.373, 16.291], [2.241, 9.828, 17.598], [6.428, 5.95, 13.311], [6.413, 1.449, 14.156], [5.888, 8.255, 19.48], [8.306, 1.059, 11.627], [5.764, 4.474, 15.805], [9.268, 5.536, 15.709]]}, "run_times": ["melt and quench of 2 cells with the learned potential PET-MAD, 64 runs (167 atoms): 2,119 to 5,516 s each on 4 vCPUs (AMD EPYC, Intel Xeon).", "r²SCAN relaxation, 127 runs (167 atoms): 116 to 1,240 s each on 16 vCPUs (AMD EPYC, Intel Xeon).", "HSE06 single point, 4 runs (167 atoms): 439 to 842 s each on 16 vCPUs (AMD EPYC, Intel Xeon)."]}